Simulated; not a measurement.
{"formula": "SrIr2In9", "space_group": "P6/mmm", "property": "optical response and colour of a metal", "method": {"name": "r²SCAN", "program": "dft", "known_error": "In our tests on 21 metals, its reflectance near 633 nm missed the measured one by 4 percentage points in the median, but by 19 to 28 in copper, TiN and AuAl₂, and in an earlier test by 38 in VN."}, "notes": ["The spectrum is that of independent particles, without local fields or spin–orbit coupling. The free electrons' damping isn't calculated, but taken as 0.1 eV. The transitions between bands are smeared by 0.1 eV, and their lifetimes, which would smooth peaks and dips, are left out.", "A reflectance is a flat surface's at normal incidence, and the colour is that of its mirror reflection in daylight. They and ε are means over polarisations. The film is free-standing and has that mean ε, and the sunlight is AM1.5G. The sphere is far smaller than the wavelength, and a value for a range is a mean over photon energy.", "The lowest plasmon is taken as the first energy at which ε₁ rises through zero with an ε₂ under 2, or under 5 if that zero is sharp. The strongest peak of energy loss can lie far higher. Over 8 eV ε₁ often grazes zero, so the plasmon can be many eV wide, and another zero could have counted. Its energy hasn't been tested against measurement."], "values": {"unscreened_plasma_energy_of_free_electrons_eV": 2.94, "least_unscreened_plasma_energy_over_polarisations_eV": 2.69, "polarisation_of_plasmon_and_onset": "along c", "lowest_plasmon_eV": 12.36, "interband_onset_eV": null, "reflectance_percent": {"450 nm": 60, "550 nm": 62, "633 nm": 62, "650 nm": 63}, "permittivity_at_633_nm": {"ε1": -4.9, "ε2": 32}, "interband_ε2": {"0.5 eV": 15, "0.75 eV": 17, "1 eV": 26, "1.25 eV": 36, "1.5 eV": 45, "2 eV": 30, "3 eV": 16, "5 eV": 6.6}, "plasmonic_quality_−ε1/ε2_at_633_nm": 0.15, "colour_CIELAB": {"L*": 83, "a*": -1, "b*": 2, "C*": 2}, "sunlight_absorbed_by_an_opaque_piece_percent": 40, "daylight_through_a_10_nm_film_percent": 16, "width_of_hyperbolic_range_eV": 0.0, "absorption_of_a_small_sphere_in_water_um2_per_um3": {"400 to 700 nm": 12, "700 to 1350 nm": 2.5}, "mean_interband_ε2_from_800_to_2500_nm": 28}, "structure": {"cell": {"a": 8.928, "c": 4.255}, "sites": [["Sr", "1a", 0, 0, 0], ["Ir", "2c", "1/3", "2/3", 0], ["In", "3f", 0.5, 0, 0], ["In", "6m", 0.2055, 0.411, 0.5]], "relaxed_in": "r²SCAN", "starting_structure": "a calculated one from the Alexandria database"}, "ground_state": {"method": "r²SCAN", "program": "dft", "energy_above_hull_meV_per_atom": 8, "magnetic_order": "none"}, "notes_on_the_results": {"notes": ["The free electrons' plasma energy is 2.94 eV (2.7 across c and 3.4 along c). The plasmon is given for light polarised along c, where the crystal conducts best. That polarisation's ε₁ first rises through zero at 0.58 eV, but with an ε₂ of 16 that is too damped to count as a plasmon. The lowest zero that is sharp, or has little loss, is the plasmon at 12.36 eV.", "Up to 8 eV, the mean ε₂ of the transitions between bands has a local peak of 46 at 1.6 eV. For light polarised along c, the ε₂ of the transitions between bands is already over 1 at 0.3 eV, the lowest energy that is looked at, so no onset is given. A clear window, in which it stays under 1 just above the plasmon, is looked for only where the plasmon lies under 5 eV.", "At 633 nm, by axis, ε is −8.1 + 38i across c and 1.6 + 21i along c. Depending on the polarisation, it reflects 67% across c and 53% along c, a contrast of 14 points.", "The absorption of a small sphere of it in water has no strong, clear peak between 0.5 and 5 eV, but rises to 79 μm² per μm³ by 5 eV. The sphere's plasmon needs ε₁ near −3.5 and a small ε₂.", "From 1.89 eV to 2.84 eV, ε₁ is negative for one polarisation and positive for another, and that is the widest of several such stretches. But to count as hyperbolic it has to be larger in size than ε₂ in both, and no such range is 0.05 eV wide. Within that stretch it comes nearest at 2.15 eV, where ε is −9.6 + 31i across c and 6.5 + 21i along c."]}, "run_times": {"this_property": ["r²SCAN single point with independent-particle optics (12 atoms, 250 k-points, 178 bands, k·p interpolation between the k-points): 3.1 min on 4 vCPUs (Intel Xeon)."]}}